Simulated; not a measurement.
{"material": "amorphous Si₇₀P₂₀Al₅Ge₅ oxide", "family": "silicate glasses and oxynitrides", "design": {"base": "Si", "second": "Ge", "second_percent": 5, "third": "Al", "third_percent": 5, "fourth": "P", "fourth_percent": 20, "nitrogen": 0}, "nominal_atomic_percent": {"Al": 1.63, "Ge": 1.63, "O": 67.48, "P": 6.5, "Si": 22.76}, "method": "One cell of this glass, which learned potentials quenched from the melt and DFT then relaxed. One cell's values scatter about the glass's. Springs kept the hot anions from pairing. So fast a quench leaves more disorder than a real glass has, and the composition may really crystallise or unmix. VASP then calculated the cells in r²SCAN+rVV10 at one k-point, without spin. A cell counts as relaxed if no force is over 0.15 eV/Å. A learned potential proposes how the ions follow a strain or a field, and directions in which it slides are pinned. That can leave one cell's modulus a fifth too high. The moduli are Voigt's averages, an upper bound. Neighbours are counted within 1.32 times the cation's usual distance to its three nearest anions, and their means are over the cations. The mean bond length averages each kind of bond's median. The formation energy is from the elements' crystals and molecules, whose runs had their own cutoff and k-meshes, with no correction. The electrons' responses are plain r²SCAN's. The spectrum is of independent electrons on a finer mesh, with the empty bands raised by HSE06's shift. Tauc's line is fitted where α is 30,000 to 200,000 per cm, and no gap is given where it ends well below the cells' lowest transitions. The index is at 633 nm, from ε∞ in a finite field, with that spectrum's dispersion.", "check_against_measurements": {"summary": "Against measurements on dense films and bulk glasses of oxides and oxynitrides, this method's mean error, and its root-mean-square error in a change, were: density 1% low and 5% (45 cases); Young's modulus 18% low and 21% (29 cases); index 1% high and 3% (34 cases); dielectric constant κ 3% low and 37% (76 cases); Tauc gap 13% low and 23% (31 cases, and 1 with no value). Over amorphous materials of all sorts, they were 1% high and 2% for 50 bond lengths, and 1% high and 13% for 53 coordination numbers. No formation energy or thermal conductivity was compared.", "properties": {"density": {"bar": "met", "least_change_taken_as_resolved": "12%"}, "Young's modulus": {"bar": "missed, with an error in a change of 21% (23% among films), against a bar of 11% and 64% for predicting no change", "least_change_taken_as_resolved": "26%"}, "refractive index": {"bar": "missed, with an error in a change of 4.1% among films, against a bar of 3.5% and 19% for predicting no change", "least_change_taken_as_resolved": "7%"}, "dielectric constant κ": {"bar": "missed, with an error in a change of 37% (45% among films), against a bar of 15% and 90% for predicting no change", "least_change_taken_as_resolved": "57%"}, "Tauc gap": {"bar": "missed, with an error in a change of 23%, against a bar of 9% and 39% for predicting no change", "least_change_taken_as_resolved": "26%"}, "mean bond length": {"bar": "missed, with an error in a change of 2.7% among films, against a bar of 2% and 22% for predicting no change", "least_change_taken_as_resolved": "4%"}, "mean coordination number": {"bar": "missed, with an error in a change of 13% (15% among films), against a bar of 10% and 69% for predicting no change", "least_change_taken_as_resolved": "17%"}}}, "atoms_in_the_cell": {"Al": 2, "Ge": 2, "O": 66, "P": 6, "Si": 22}, "density_g_per_cm3": 2.556, "youngs_modulus_gpa": 69.507, "mean_coordination": 4.0, "mean_bond_length_angstrom": 1.623, "formation_energy_ev_per_atom": -2.755, "static_dielectric_constant": 4.567, "refractive_index": 1.525, "tauc_gap_ev": 5.563, "bulk_modulus_gpa": 34.272, "shear_modulus_gpa": 29.909, "electronic_dielectric_constant": 2.297, "hse06_gap_between_levels_at_gamma_ev": 4.619, "failures": [], "structure_from_the_learned_potential": {"cubic_cell_side_angstrom": 11.051, "positions_angstrom": {"Al": [[2.116, 0.076, 0.101], [8.529, 4.929, 3.216]], "Ge": [[6.147, 3.842, 0.909], [6.488, 1.084, 10.337]], "O": [[7.455, 2.431, 6.994], [10.485, 6.69, 8.566], [11.007, 2.178, 3.011], [7.831, 4.181, 0.289], [9.423, 1.011, 4.891], [9.174, 8.05, 2.892], [10.107, 4.686, 10.422], [9.126, 8.818, 9.069], [0.344, 2.893, 8.849], [7.113, 10.939, 6.745], [5.945, 6.195, 6.357], [2.519, 10.08, 7.219], [2.963, 3.282, 8.923], [2.587, 8.441, 3.057], [0.05, 7.353, 4.444], [6.94, 5.527, 2.868], [9.099, 4.462, 7.135], [1.388, 7.686, 7.104], [5.573, 5.466, 0.668], [9.972, 10.6, 7.227], [5.666, 7.174, 8.773], [10.151, 0.291, 1.48], [8.002, 6.891, 7.852], [8.623, 9.503, 0.681], [7.984, 1.036, 0.133], [5.547, 0.443, 3.865], [0.661, 9.402, 8.92], [1.964, 1.628, 7.142], [6.969, 7.679, 1.414], [9.93, 11.039, 9.89], [4.909, 9.929, 1.742], [8.788, 2.863, 9.189], [5.276, 1.605, 6.292], [5.644, 2.469, 10.989], [4.692, 8.287, 10.909], [9.368, 5.528, 1.671], [1.822, 9.577, 0.921], [10.494, 3.311, 5.253], [6.821, 4.643, 8.383], [3.263, 0.306, 5.19], [3.773, 10.696, 10.727], [4.7, 6.992, 2.559], [1.822, 0.889, 9.65], [1.632, 1.216, 1.286], [3.754, 5.036, 7.049], [3.698, 6.82, 5.014], [0.288, 9.271, 2.817], [4.899, 8.984, 4.16], [3.131, 8.258, 8.95], [9.764, 9.514, 4.769], [4.981, 4.534, 4.654], [9.091, 5.518, 4.719], [1.033, 7.224, 1.401], [1.58, 5.426, 8.485], [6.051, 1.254, 8.646], [8.592, 6.535, 10.469], [3.938, 2.453, 4.094], [5.633, 3.257, 2.518], [10.541, 2.437, 0.295], [0.735, 11.034, 5.456], [3.365, 4.469, 2.65], [6.132, 10.373, 10.637], [0.231, 5.507, 6.283], [3.791, 5.783, 9.663], [8.628, 3.177, 3.351], [7.227, 9.774, 2.941]], "P": [[8.978, 5.258, 0.25], [4.397, 3.769, 3.396], [10.399, 8.448, 3.813], [1.435, 8.512, 1.952], [4.838, 9.792, 0.211], [6.541, 1.168, 7.133]], "Si": [[0.112, 1.576, 1.546], [8.034, 8.749, 1.974], [9.063, 7.226, 8.998], [1.927, 8.862, 8.055], [10.192, 10.847, 5.621], [4.544, 1.182, 4.882], [8.04, 3.622, 7.951], [0.639, 6.331, 7.564], [10.203, 9.969, 8.703], [3.06, 4.848, 8.528], [6.052, 6.439, 1.919], [1.796, 2.139, 8.682], [10.241, 3.106, 9.93], [2.081, 0.265, 6.28], [9.175, 10.966, 0.276], [9.975, 4.74, 5.78], [4.538, 5.653, 5.766], [5.677, 10.033, 3.23], [4.279, 7.326, 9.571], [6.568, 6.19, 7.841], [9.824, 2.4, 4.1], [3.903, 7.765, 3.713]]}}, "structure_relaxed_by_dft": {"cubic_cell_side_angstrom": 11.018, "positions_angstrom": {"Al": [[2.142, 0.108, 0.12], [8.514, 4.903, 3.187]], "Ge": [[6.122, 3.84, 0.898], [6.504, 1.079, 10.298]], "O": [[7.428, 2.434, 6.941], [10.433, 6.694, 8.528], [10.989, 2.219, 3.011], [7.806, 4.172, 0.276], [9.377, 0.942, 4.799], [9.156, 7.982, 2.911], [10.056, 4.675, 10.346], [9.063, 8.822, 9.047], [0.325, 2.857, 8.796], [7.102, 10.918, 6.653], [5.921, 6.154, 6.327], [2.504, 10.037, 7.19], [2.948, 3.259, 8.899], [2.589, 8.443, 3.034], [0.1, 7.274, 4.408], [6.926, 5.497, 2.841], [9.059, 4.465, 7.147], [1.391, 7.645, 7.083], [5.561, 5.476, 0.64], [9.924, 10.601, 7.204], [5.618, 7.15, 8.739], [10.192, 0.306, 1.481], [7.955, 6.883, 7.826], [8.66, 9.469, 0.709], [7.961, 1.029, 0.211], [5.546, 0.471, 3.843], [0.632, 9.376, 8.889], [1.962, 1.613, 7.106], [6.956, 7.672, 1.421], [9.882, 0.024, 9.86], [4.958, 9.901, 1.736], [8.734, 2.817, 9.166], [5.245, 1.601, 6.275], [5.641, 2.468, 10.926], [4.683, 8.267, 10.893], [9.355, 5.496, 1.649], [1.802, 9.598, 0.937], [10.395, 3.237, 5.287], [6.775, 4.623, 8.375], [3.256, 0.285, 5.156], [3.796, 10.687, 10.727], [4.688, 6.964, 2.564], [1.809, 0.867, 9.62], [1.688, 1.278, 1.292], [3.712, 5.041, 7.042], [3.669, 6.829, 5.012], [0.279, 9.229, 2.826], [4.91, 8.968, 4.15], [3.1, 8.241, 8.957], [9.766, 9.4, 4.809], [4.919, 4.538, 4.622], [9.066, 5.475, 4.702], [1.042, 7.232, 1.369], [1.551, 5.408, 8.505], [6.075, 1.222, 8.598], [8.555, 6.527, 10.44], [3.899, 2.458, 4.083], [5.586, 3.253, 2.502], [10.523, 2.459, 0.3], [0.725, 10.993, 5.422], [3.322, 4.452, 2.611], [6.147, 10.322, 10.572], [0.238, 5.444, 6.282], [3.762, 5.757, 9.669], [8.582, 3.15, 3.322], [7.256, 9.761, 2.957]], "P": [[8.947, 5.242, 0.231], [4.348, 3.764, 3.369], [10.388, 8.369, 3.814], [1.433, 8.511, 1.942], [4.862, 9.769, 0.21], [6.528, 1.164, 7.081]], "Si": [[0.16, 1.614, 1.547], [8.04, 8.719, 1.988], [9.014, 7.227, 8.97], [1.906, 8.83, 8.041], [10.15, 10.787, 5.592], [4.523, 1.187, 4.855], [7.994, 3.604, 7.934], [0.628, 6.299, 7.552], [10.15, 9.964, 8.679], [3.034, 4.83, 8.528], [6.036, 6.426, 1.907], [1.787, 2.117, 8.647], [10.199, 3.085, 9.888], [2.074, 0.251, 6.244], [9.177, 10.948, 0.306], [9.932, 4.699, 5.783], [4.496, 5.643, 5.751], [5.7, 10.02, 3.23], [4.25, 7.302, 9.568], [6.53, 6.17, 7.818], [9.773, 2.365, 4.075], [3.896, 7.762, 3.705]]}}, "run_times": ["melt and quench on the learned potential PET-MAD-S 1.6 (with VASP's single points, to correct its pressure), 6 runs (98 to 102 atoms): 8,544 to 16,786 s each on 4 vCPUs (AMD EPYC).", "r²SCAN+rVV10 relaxation in VASP, 6 runs (98 to 102 atoms): 322 to 1,959 s each on 16 vCPUs (AMD EPYC, Intel Xeon).", "r²SCAN response to a field in VASP, 4 runs (98 to 102 atoms): 1,384 to 1,868 s each on 16 vCPUs (AMD EPYC).", "r²SCAN+rVV10 force constants in VASP, 4 runs (98 to 102 atoms): 959 to 1,209 s each on 16 vCPUs (AMD EPYC, Intel Xeon).", "r²SCAN+rVV10 elastic constants in VASP, 6 runs (98 to 102 atoms): 1,494 to 3,534 s each on 16 vCPUs (AMD EPYC, Intel Xeon).", "HSE06 levels in VASP, 4 runs (98 to 102 atoms): 138 to 234 s each on 16 vCPUs (AMD EPYC, Intel Xeon).", "r²SCAN optical spectrum in VASP, 4 runs (98 to 102 atoms): 390 to 1,462 s each on 16 vCPUs (AMD EPYC).", "r²SCAN response to a field in VASP (again, by damped steps, as the Born charges had missed their sum rule), 2 runs (99 to 102 atoms): 1,523 to 2,455 s each on 16 vCPUs (AMD EPYC, Intel Xeon)."]}